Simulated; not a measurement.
{"formula": "Re2O5(SO4)2", "space_group": "Pba2", "property": "lattice thermal conductivity", "of": {"temperature_K": 600}, "method": {"name": "the phonons' Boltzmann equation with three-phonon, four-phonon and isotope scattering, and wave-like tunnelling between branches, on forces from r²SCAN+rVV10", "program": "The DFT code, phono3py 4.13 and FourPhonon 1.3, with our own scripts for the force constants", "known_error": "In our tests near 300 K, some in PBEsol, crystals that were too anharmonic for this method or had imaginary modes came out at 0.3 to 4 times the measured value."}, "notes": ["An element's sites are numbered in the order in which the structure lists them.", "Wavevectors q are in the reciprocal axes of the conventional cell.", "The values leave out spin–orbit coupling.", "The remaining notes are on the crystal's structure and ground state.", "The gap in r²SCAN+rVV10 is typically 20 to 30% too narrow, by our tests.", "With spin–orbit coupling a gap in r²SCAN+rVV10 is usually too narrow, so it needn't be nearer the real one than the gap without."], "caution": "Some of these results are doubtful; see the notes after them.", "structure": {"cell": {"a": 8.336, "b": 9.63, "c": 5.871}, "sites": [["Re", "4c", 0.1794, 0.1073, 0], ["S", "4c", 0.1358, 0.8244, 0.3337], ["O", "2a", 0, 0, 0.9217], ["O", "4c", 0.0375, 0.1463, 0.3068], ["O", "4c", 0.1101, 0.258, 0.8959], ["O", "4c", 0.159, 0.6868, 0.1973], ["O", "4c", 0.1808, 0.8062, 0.5639], ["O", "4c", 0.1929, 0.5506, 0.7995], ["O", "4c", 0.2328, 0.9294, 0.2096]], "relaxed_in": "r²SCAN+rVV10", "starting_structure": "a measured one from the Crystallography Open Database"}, "values": {"conductivity_W_per_m_K": null}, "ground_state": {"method": "r²SCAN+rVV10", "program": "dft", "energy_above_hull_meV_per_atom": 0, "magnetic_order": "none"}, "notes_on_the_results": {"notes": ["The conductivity isn't settled, since the calculation gives its phonons a mean width of 10.0% of their frequencies, which is too wide for the method, whose limit is 8%. That width may be the method's error, since the crystal has stiff bonds, with phonons up to 1402 cm⁻¹, and where such bonds swing, as in a molecular ion, this method can overstate four-phonon scattering. Without four-phonon scattering, whose calculated rates are unsure once they are so high, the mean width would be 4.3%. The fitted force constants give no imaginary phonon.", "Much of the heat would pass by tunnelling between modes, which this method overestimates in a crystal of weakly bound layers, chains or molecules. The solution itself came to 0.81 W/(m K), as a mean over directions. That and the figures below may be far off, and count as no values. In our tests, crystals that were too anharmonic mostly came out at 0.4 to 0.9 times their measured conductivities, but CuI at 4 times. The force constants were fitted to the forces in 70 randomly displaced supercells, with Born charges found by perturbation theory with r²SCAN.", "By direction, the solution came to 0.80 W/(m K) along a, 1.00 along b and 0.63 along c. The lowest isn't settled, since much of it is tunnelling between modes, which this method overestimates across weakly bound layers or chains.", "The heat capacity is 2.56 MJ/(m³ K). In displacements as large as classical thermal motion's, the cubic forces are 18% of the harmonic ones. The strongest bonds set that figure, which says little of a loosely held atom. Over all the modes, most of which carry little heat, the phonons' widths are on average 10.0% of their frequencies, and would be 4.3% without four-phonon scattering. Four-phonon collisions make 32% of the scattering of those that carry the heat.", "Half of the heat is carried by phonons below 34 cm⁻¹, and nine tenths below 768, in a spectrum that reaches 1402 and whose widest gap runs from 1151 to 1357. Half is carried by free paths of over 3.3 nm, in modes that hold 0.55% of the heat capacity. Half is carried by phonons that are faster than 1.9 km/s, and half by those that live longer than 2.0 ps. These medians follow whichever modes still carry the heat, so more scattering can raise them.", "By frequency, in steps of 100 cm⁻¹ from zero, the shares of the heat are 75, 5, 6, 1, 1, 0, 1, 2 and 4%, with 3% above 900. By branch, counted from the lowest at each wavevector, the first 6 carry 16, 24, 20, 5, 3 and 2%, and the other 96 together 31%.", "These are the 8 modes with the largest shares of the heat on this mesh of 175 wavevectors, each with its number of equivalent wavevectors, its frequency, speed and lifetime, and their joint share: branch 3 at q = (0, 1/5, 0), ×2, 26 cm⁻¹, 3.6 km/s, 7.6 ps, 6.2%; branch 2 at q = (0, 1/5, 0), ×2, 19 cm⁻¹, 2.6 km/s, 14 ps, 6.0%; branch 3 at q = (1/5, 0, 0), ×2, 23 cm⁻¹, 2.7 km/s, 8.6 ps, 4.9%; branch 2 at q = (1/5, 0, 0), ×2, 22 cm⁻¹, 2.5 km/s, 7.4 ps, 3.5%; branch 1 at q = (1/5, 1/5, 0), ×4, 19 cm⁻¹, 2.1 km/s, 6.3 ps, 3.4%; branch 3 at q = (0, 0, 1/7), ×2, 19 cm⁻¹, 2.2 km/s, 6.9 ps, 2.7%; branch 3 at q = (1/5, 1/5, 0), ×4, 37 cm⁻¹, 2.6 km/s, 2.6 ps, 2.3%; branch 1 at q = (0, 1/5, 0), ×2, 16 cm⁻¹, 2.2 km/s, 7.2 ps, 2.2%. The modes nearest Γ also stand for the longer waves that the mesh misses, so their shares, and those of the lowest frequencies, depend on the mesh. The four-phonon rates are sampled at random, so the lifetime and share of a mode that is scattered mostly that way can be far off.", "It would be 22% higher without four-phonon scattering, the same with one isotope of each element, and the same by relaxation times. Tunnelling between modes gives 70% of it, or 0.56 W/(m K), which is left out of the shares of the heat above. Our own correction for the longest sound waves, which phono3py's mesh samples poorly, gives 5% of the conductivity. In grains of 100 nm, whose walls scatter every phonon, it is 0.79 W/(m K), or 98% as much. That includes 0.56 W/(m K) of tunnelling, which was calculated again with the walls' scattering added to the modes' widths. Of the heat in those grains, tunnelling aside, half is carried below 35 cm⁻¹ and nine tenths below 777, and the lowest three branches carry 56%. Tunnelling isn't calculated again for the mean values without four-phonon scattering and with one isotope of each element, but is held at 0.56 W/(m K).", "By the fitted force constants, the lowest optical mode at Γ is 37 cm⁻¹, with 49% of its kinetic energy on Re and 43% on O (12% on O6 and 12% on O5); and the lowest mode of the waves that double the cell, at q = (1/2, 1/2, 1/2), is 16 cm⁻¹, with 46% of its kinetic energy on Re and 46% on O (13% on O5 and 11% on O6). Under 40 cm⁻¹ the fit can be off by tens of cm⁻¹, and can hide a weak instability. A mode can be low because its atoms are heavy, so these shares needn't show which atom is held most loosely.", "At 600 K its phonons are strongly damped. Heat then also shifts their frequencies, which is left out, and can change the value by a third or more. The widths and the four-phonon share may be too high, and the conductivity too low, since the crystal has stiff bonds, with phonons up to 1402 cm⁻¹, and where such bonds swing, as in a molecular ion, this method can overstate four-phonon scattering.", "In its harmonic spectrum, by frozen waves, a mode at Γ or on the zone's boundary is too soft, beside the calculation's noise, to be sure of its frequency or that it's real."]}, "run_times": {"this_property": ["Drawing of randomly displaced supercells: 3 s on 4 vCPUs (AMD EPYC).", "r²SCAN+rVV10 single point, 74 runs: from 7 s (102 atoms, 4 k-points) to 98 s (170 atoms, 4 k-points) on 16 vCPUs, summing to 29 min.", "r²SCAN DFPT permittivity and Born charges with their ground state (34 atoms, 36 k-points, further k-points of its own for the field's response): 39 s on 16 vCPUs (Intel Xeon).", "phono3py and FourPhonon, phonon Boltzmann transport with three-phonon scattering and randomly sampled four-phonon processes, after a fit of force constants to given forces (34 atoms, 175 three-phonon q-points): 12 min on 16 vCPUs (AMD EPYC).", "Together these used 11 vCPU-hours."]}}